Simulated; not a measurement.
{"series": "One layer on PtS₂, parallel, on a common lattice", "what_changes": "the upper layer", "about": "These values are gathered from the members' own records, and the series may have further members that aren't given here. A pair of members is compared in the methods that have both. The methods disagree on it if two put it in opposite orders, each by more than any stated margin, and it's otherwise too close to tell if one is within that margin. Signs are counted likewise. A percentage is null where the mean size is within the margin. Agreement between methods doesn't show that they're right.", "quantities": [{"quantity": "the size of the change in the potential's step between the two hollow stackings, in mV", "methods_and_checks": ["Plane-wave PAW DFT in VASP, for free-standing layers with static nuclei, each in its method's own structure. Any values in HSE06 or the RPA are instead single points on the r²SCAN+rVV10 structures. Each layer's type of structure is assumed, and it may never have been made in that form. r²SCAN+rVV10's steps are 10% off measured ones in bilayers and 20% in thicker stacks, for BN and dichalcogenides. It puts MoS₂'s above those of WS₂, MoSe₂ and WSe₂, where the one study of all four puts it lowest. Barriers, binding energies and gaps weren't checked against measurements, and the one wall's width that was is 51% too large. "], "members": [{"member": "CdI₂-type ZnCl₂", "note": "Its own record lists a doubt.", "r²SCAN+rVV10": 58.2, "LDA": 93.7, "HSE06-D3(BJ)": 50.7}, {"member": "GaSe-type AlS", "r²SCAN+rVV10": 107.8, "LDA": 183.3, "HSE06-D3(BJ)": 95.4}, {"member": "H-WTe₂", "r²SCAN+rVV10": 32.4, "LDA": 90.3, "HSE06-D3(BJ)": 39.2}, {"member": "MgCl₂", "r²SCAN+rVV10": 66.6, "LDA": 109.9, "HSE06-D3(BJ)": 58.4}, {"member": "PtSSe (Se–Pt–S from the bottom)", "r²SCAN+rVV10": 48.6, "LDA": 95.2, "HSE06-D3(BJ)": 41.7}, {"member": "PtSSe (S–Pt–Se from the bottom)", "r²SCAN+rVV10": 14.7, "LDA": 22.8, "HSE06-D3(BJ)": 14.1}], "agreement": {"margin": 1.0, "all methods": {"on_each_member's_sign": {"agree": 6, "disagree": 0}, "on_each_pair's_order": {"agree": 14, "disagree": 1}}, "LDA against r²SCAN+rVV10": {"on_each_member's_sign": {"agree": 6, "disagree": 0}, "on_each_pair's_order": {"agree": 14, "disagree": 1}, "mean_difference": 44.5, "mean_absolute_difference_as_percent_of_the_mean_size": 81.3, "mean_absolute_difference_in_changes_between_members_as_percent_of_their_mean_size": 70.5}, "HSE06-D3(BJ) against r²SCAN+rVV10": {"on_each_member's_sign": {"agree": 6, "disagree": 0}, "on_each_pair's_order": {"agree": 15, "disagree": 0}, "mean_difference": -4.8, "mean_absolute_difference_as_percent_of_the_mean_size": 12.9, "mean_absolute_difference_in_changes_between_members_as_percent_of_their_mean_size": 20.7}}}, {"quantity": "the barrier to sliding out of the lower hollow, in meV per cell"}, {"quantity": "the binding energy, in meV/Å²"}, {"quantity": "the spacing in the lower hollow, in Å", "methods_and_checks": ["Plane-wave PAW DFT in VASP, for free-standing layers with static nuclei, each in its method's own structure. Any values in HSE06 or the RPA are instead single points on the r²SCAN+rVV10 structures. Each layer's type of structure is assumed, and it may never have been made in that form. r²SCAN+rVV10's steps are 10% off measured ones in bilayers and 20% in thicker stacks, for BN and dichalcogenides. It puts MoS₂'s above those of WS₂, MoSe₂ and WSe₂, where the one study of all four puts it lowest. Barriers, binding energies and gaps weren't checked against measurements, and the one wall's width that was is 51% too large. "], "members": [{"member": "CdI₂-type ZnCl₂", "note": "Its own record lists a doubt.", "r²SCAN+rVV10": 3.107, "LDA": 2.955}, {"member": "GaSe-type AlS", "r²SCAN+rVV10": 3.175, "LDA": 2.836}, {"member": "H-WTe₂", "r²SCAN+rVV10": 3.253, "LDA": 3.028}, {"member": "MgCl₂", "r²SCAN+rVV10": 3.139, "LDA": 2.917}, {"member": "PtSSe (Se–Pt–S from the bottom)", "r²SCAN+rVV10": 2.925, "LDA": 2.352}, {"member": "PtSSe (S–Pt–Se from the bottom)", "r²SCAN+rVV10": 2.672, "LDA": 2.151}, {"member": "PtS₂", "r²SCAN+rVV10": 2.773, "LDA": 2.206}], "agreement": {"margin": 0.005, "all methods": {"on_each_member's_sign": {"agree": 7, "disagree": 0}, "on_each_pair's_order": {"agree": 18, "disagree": 3}}, "LDA against r²SCAN+rVV10": {"on_each_member's_sign": {"agree": 7, "disagree": 0}, "on_each_pair's_order": {"agree": 18, "disagree": 3}, "mean_difference": -0.371, "mean_absolute_difference_as_percent_of_the_mean_size": 12.4, "mean_absolute_difference_in_changes_between_members_as_percent_of_their_mean_size": 81.5}}}, {"quantity": "the gap in the hollow that is lower in r²SCAN+rVV10, in eV", "methods_and_checks": ["Plane-wave PAW DFT in VASP, for free-standing layers with static nuclei, each in its method's own structure. Any values in HSE06 or the RPA are instead single points on the r²SCAN+rVV10 structures. Each layer's type of structure is assumed, and it may never have been made in that form. r²SCAN+rVV10's steps are 10% off measured ones in bilayers and 20% in thicker stacks, for BN and dichalcogenides. It puts MoS₂'s above those of WS₂, MoSe₂ and WSe₂, where the one study of all four puts it lowest. Barriers, binding energies and gaps weren't checked against measurements, and the one wall's width that was is 51% too large. "], "members": [{"member": "CdI₂-type ZnCl₂", "note": "Its own record lists a doubt.", "r²SCAN+rVV10": 2.014, "LDA": 1.749, "HSE06": 2.681}, {"member": "GaSe-type AlS", "r²SCAN+rVV10": 1.692, "LDA": 1.462, "HSE06": 2.274}, {"member": "H-WTe₂", "r²SCAN+rVV10": 0.536, "LDA": 0.615, "HSE06": 0.844}, {"member": "MgCl₂", "r²SCAN+rVV10": 1.994, "LDA": 1.728, "HSE06": 2.633}, {"member": "PtSSe (Se–Pt–S from the bottom)", "r²SCAN+rVV10": 1.152, "LDA": 0.549, "HSE06": 1.637}, {"member": "PtSSe (S–Pt–Se from the bottom)", "r²SCAN+rVV10": 0.95, "LDA": 0.361, "HSE06": 1.468}, {"member": "PtS₂", "r²SCAN+rVV10": 1.227, "LDA": 0.623, "HSE06": 1.799}]}]}